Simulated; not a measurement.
{"film": "amorphous In–Zn oxide (In:Zn = 1:1)", "defect": "one H in an oxygen vacancy", "series": "Single H atoms in oxygen vacancies in amorphous In–Zn oxide (In:Zn = 1:1), from site to site", "method": "Plane-wave PAW DFT in our DFT code, at the one k-point (¼, ¼, ¼) and at the film's own fixed lattice. r²SCAN found the structures, with the middle of a smooth cutoff at 330 eV in the searches and then at 540 eV. HSE06, DD-PBE0 and HISS are single points at those structures, at 510 eV. DD-PBE0 has 1/ε∞ = 0.248 of exact exchange, by the film's calculated ε∞, and HISS is a double range-separated hybrid. An even number of electrons was relaxed without spin, and then tested for a lower magnetic state in r²SCAN, but in the hybrids only at saddles with a narrow gap. \"HSE06, relaxed\" is no single point, but has each structure converged again in HSE06. At each charge DFT relaxed starting structures about the site, and for a full shell that stayed there a learned potential proposed more. The lowest form at the site was taken, which needn't be the lowest in the cell. Where hops were searched, it then settled, step by step, into any lower minimum that it reaches with its electrons kept, either over less than 0.2 eV or, if that minimum is no hop away, by a way no higher than its lowest hop. Values are for the settled form unless they say otherwise. Only forms with the H on metal were searched, and a hydroxyl beside trapped electrons may lie lower. Further electrons count as the defect's if a metal within 4.2 Å of the H has a good share of them, so their trap may be a new bond beside it. Some starts at −1 moved metals or an O by 1 to 3 Å to make room for one, and how fast such a form arises is unknown. The learned potential followed up only the first round of those starts, and only where that gave a new or lower form. A formation energy has the Fermi level at the conduction edge, counts O from ½O₂ and H from ½H₂ at rest, and has Kumagai and Oba's correction for a charge's images. A level (q/q′) is the Fermi level at which those charges tie. Levels are counted from the same method's conduction edge in the perfect cell, with its atoms at rest, so a negative one is in the gap and a positive one in the band. That edge is at Γ, from a 2×2×2 mesh. Electrons that spread over more than a quarter of the atoms are the band's, and give no value. Atoms' shares and charges, lengths and harmonic wavenumbers are r²SCAN's. A free energy adds the ideal gas and three modes for each atom that comes or goes, and no other change in the film's vibrations or edges. To see whether the glass itself had relaxed, each full shell's form was undone, with any missing O put back in the best of up to 25 holes. A form one hop away wasn't, and may include such a gain. It's the end of one of the lowest few hops, and others may end lower. In, Ga and Zn count as bonded to O within 2.65, 2.35 and 2.5 Å, and to H within 2.45, 2.2 and 2.25. A bond to O is broken or made if it passes that by 0.15 Å on both sides. Coordinates are in Å from the O, the vacant site, the H or the middle of two H.", "film's_making": "The film is modelled by 7 cubic, periodic and stoichiometric cells of 162 atoms, with no surface and no hydrogen of their own. A learned potential cooled each from a melt, at 10 K/ps from 1,900 to 700 K, at no pressure. 5 more of this film's cells were dropped for beginning to crystallise. r²SCAN relaxed the cells to zero pressure, though a cube keeps a shear stress of about 1 GPa, and aged them: it put a vacancy (neutral, and +2) or a proton at each O, or a hydride beside each metal atom, relaxed, undid that and relaxed again, and kept any form that was over 0.04 eV lower with no O–O or metal–metal bond. A wider search can still find lower ones. A sputtered or ALD film isn't made so, and its structure may differ.", "known_errors": "At 34 sites r²SCAN's search was repeated with twice the effort and another seed. Of their 60 forms, 49 kept their energy within 0.05 eV. Seven came out lower, by up to 0.4 eV (about 30% of r²SCAN's gap), and four higher, by up to 0.75. Forms in five compositions were relaxed again in cells eight times as large, in r²SCAN at the lower cutoff and with no new search. Some bare vacancies then gave their electrons to the band, and fell by 0.4 to 1.5 eV (30% of r²SCAN's gap or more), so the small cell can hold forms that a film wouldn't. They were all three neutral ones whose filled level lay within 0.3 eV of the conduction edge, three of 13 from there to 0.7, and seven of nine at +1 within 0.6, but none of 13 deeper forms. With electrons kept at the defect, 39 levels moved by 0.05 eV (root mean square; 4% of that gap), and 81 formation energies by 0.06, but 20 others, in which more than five atoms move over 0.5 Å, by 0.18 (15%). At the same structures, 16 r²SCAN levels differed in VASP by 0.04 eV, and 40 formation energies by 0.07 (root mean squares; 3 and 5% of the gap). From each method's conduction edge, 29 levels lay on average 0.57 eV higher in r²SCAN than in the RPA with G₀W₀'s edge, and 0.40 higher in HSE06 (19 and 14% of G₀W₀'s gap). DD-PBE0's and HISS's differed from the RPA's by 2 and 5% of it (root mean squares), though their gaps are 17% wider. Those tests were made before starts that rearrange the film were added at −1. With about twice the starts, that form's energy then stayed within 0.05 eV at 11 of 16 sites, fell at two, by up to 0.7 eV (about half of r²SCAN's gap), and rose at three, by up to 0.5. In cells eight times as large, 20 forms with two electrons trapped beside one H were relaxed again too. Five of the nine whose filled level lay over r²SCAN's conduction edge or within 0.3 eV of it gave them to the band, but none of 11 deeper ones. With their electrons kept, their levels moved by 0.05 eV (root mean square; 3% of r²SCAN's gap). ", "lab_check": "We found no measured thermodynamic level or formation energy of this defect in an amorphous film, so those and their trends with composition are unchecked. In crystalline ZnO, r²SCAN makes H on an O site a shallow donor, as is observed. Five of hydrogen's harmonic wavenumbers in crystalline ZnO and In₂O₃ were 5.3% from measured ones in r²SCAN (root mean square, with the stretches' anharmonicity taken out), which just misses our bar of 5%. This defect's two were 8% low and 5% high. HSE06's gap of amorphous InGaZnO₄ is 21% under measured ones, and DD-PBE0's and HISS's are 8 to 9% over.", "cell": {"atoms": "In36 Zn36 O90", "side_Å": 12.78, "film's_density_g/cm³": 6.32}, "site": "cell 6, site 82 (In3), an O that was chosen at random, apart from its cell's others", "that_O_in_the_perfect_film": {"its_metals_(and_how_many_O_each_has)": "In at 2.08 Å (5 O), In at 2.12 Å (6 O), In at 2.15 Å (6 O)", "Bader_charge_e": -1.27, "electron's_potential_energy_over_the_mean_at_O_eV": 0.04, "atoms_within_3.5_Å_xyz": "O 0.00 0.00 0.00; In 1.01 -0.97 -1.54; In -1.12 1.26 -1.28; In -0.01 -0.35 2.12; O -0.57 -0.31 -2.78; O 1.04 -2.19 1.85; O 0.68 2.67 -1.63; O -2.02 -1.12 2.24; O -0.45 1.68 2.73; Zn -3.10 -0.03 0.97; O 2.74 -1.71 -0.43; O 2.14 0.31 2.56; O -1.68 2.93 0.05; O -3.21 0.61 -0.92; Zn 2.80 -1.32 1.48"}, "cell's_gap_eV": {"r²SCAN": 0.87, "HSE06": 1.94, "DD-PBE0": 2.61, "HISS": 2.83, "HSE06, relaxed": 2.01}, "calculated_static_permittivity_in_the_correction": 14.6, "charges": [{"charge": "+1", "starting_structures": "25", "hydrogen_is": "H on metal", "hydrogen": [{"nearest_O_Å": 2.717, "its_metals": "In at 1.93 Å (5 O), In at 1.96 Å (5 O)", "Bader_charge_e": -0.46}], "from_the_chosen_site_Å": 0.72, "film's_change": {"furthest_move": "O by 1.44 Å", "move_over_0.5_Å": "6 O, 3 In and 2 Zn", "bonds_broken": "2 In–O and 4 Zn–O", "bonds_made": "5 In–O and 4 Zn–O"}, "atoms_within_3.5_Å_xyz": "H 0.00 0.00 0.00; In -0.52 1.10 -1.50; In 0.50 -0.40 1.85; Zn -2.58 -0.10 0.66; O 1.60 1.24 -1.81; O -1.49 -1.18 1.95; O 0.09 1.65 2.43; O -2.64 0.54 -1.25; O 1.61 -2.15 1.36; O -1.05 2.85 -0.25; O -0.05 -0.43 -3.12; In 1.96 -0.71 -2.53; Zn -1.49 2.49 1.74; O 2.66 0.31 2.12", "H's_wavenumbers_cm⁻¹": [1407, 649, 616], "formation_energy_eV": {"r²SCAN": 2.45, "HSE06": 2.56, "DD-PBE0": 2.86, "HISS": 3.33, "HSE06, relaxed": 2.6}, "of_which_the_images'_correction_in_r²SCAN_eV": 0.05, "to_add_for_a_free_energy_eV": {"note": "Those two gases can't be in equilibrium together. In H₂, water sets a far lower potential for O, which wasn't calculated."}}, {"charge": "0", "starting_structures": "10, of which 3 gave electrons to the conduction band", "hydrogen_is": "H on metal", "hydrogen": [{"nearest_O_Å": 2.825, "its_metals": "In at 1.83 Å (4 O), In at 2.13 Å (5 O)", "Bader_charge_e": -0.43}], "trapped_electrons": {"of_the_highest_filled_level": "In with 4 O has 22% (and gains 0.47 e), Zn with 3 O has 11% (and gains 0.16 e)", "closest_of_those_metals": "In–Zn at 3.12 Å, against 3.65 in the perfect film"}, "from_the_chosen_site_Å": 0.51, "film's_change": {"furthest_move": "O by 1.78 Å", "move_over_0.5_Å": "8 O, 4 Zn and 3 In", "bonds_broken": "2 In–O and 7 Zn–O", "bonds_made": "3 In–O and 7 Zn–O"}, "trapped_electrons'_Kohn–Sham_level_eV": {"r²SCAN": 0.04, "HSE06": -0.48, "DD-PBE0": -1.11, "HISS": -1.01, "HSE06, relaxed": -0.54}, "formation_energy_eV": {"r²SCAN": 4.86, "HSE06": 4.83, "DD-PBE0": 4.85, "HISS": 5.51, "HSE06, relaxed": 4.81}}, {"charge": "−1", "starting_structures": "66, of which 32 gave electrons to the conduction band, 2 trapped their charge elsewhere in the film and 2 went to another place or bonding", "hydrogen_is": "H on metal", "hydrogen": [{"nearest_O_Å": 2.815, "its_metals": "In at 1.95 Å (5 O), In at 2.07 Å (5 O)", "Bader_charge_e": -0.49}], "trapped_electrons": {"of_the_highest_filled_level": "In with 4 O has 21% (and gains 0.71 e), Zn with 3 O has 16% (and gains 0.34 e)", "closest_of_those_metals": "In–Zn at 2.61 Å, against 3.71 in the perfect film"}, "from_the_chosen_site_Å": 0.6, "film's_change": {"furthest_move": "Zn by 0.96 Å", "move_over_0.5_Å": "2 Zn", "bonds_broken": "2 Zn–O", "bonds_made": "1 Zn–O"}, "atoms_within_3.5_Å_xyz": "H 0.00 0.00 0.00; In -0.70 0.91 -1.57; In 0.35 -0.70 1.92; O -0.06 1.33 2.48; Zn -2.72 -0.39 0.64; In 1.26 -1.74 -1.95; O -1.65 -1.47 1.95; O -1.25 2.67 -0.26; O -2.77 0.30 -1.23; O 1.06 2.19 -1.93; O -0.23 -0.67 -3.06; Zn -1.55 2.26 1.70; O 1.37 -2.52 1.51; O 2.51 -0.07 2.25", "H's_wavenumbers_cm⁻¹": [1171, 684, 570], "trapped_electrons'_Kohn–Sham_level_eV": {"r²SCAN": 0.08, "HSE06": -0.44, "DD-PBE0": -1.07, "HISS": -0.9, "HSE06, relaxed": -0.6}, "formation_energy_eV": {"r²SCAN": 4.34, "HSE06": 3.98, "DD-PBE0": 3.7, "HISS": 4.04, "HSE06, relaxed": 3.93}, "of_which_the_images'_correction_in_r²SCAN_eV": 0.1, "to_add_for_a_free_energy_eV": {"for its H, against 0.05 bar of H₂": {"100 °C": 0.26}, "note": "Those two gases can't be in equilibrium together. In H₂, water sets a far lower potential for O, which wasn't calculated."}}], "level_(+1/−1)_from_the_conduction_edge_eV": {"r²SCAN": 0.95, "HSE06": 0.71, "DD-PBE0": 0.42, "HISS": 0.36, "HSE06, relaxed": 0.66}, "stable_charge_at_the_conduction_edge,_before_any_hop": {"r²SCAN": "+1", "HSE06": "+1", "DD-PBE0": "+1", "HISS": "+1", "HSE06, relaxed": "+1"}, "those_methods_agree_on_it": true, "notes": ["At charge +1, the film doesn't go back once the defect is undone, but in r²SCAN stays 0.24 eV over where it began.", "At charge 0, in r²SCAN, HSE06 and relaxed HSE06, the highest filled level lies over the conduction edge or within 0.6 eV of it, so in a larger cell the band may take its electrons.", "At charge 0, the search's lowest form didn't keep its electrons at the full cutoff, so this is the next that did, which lay 0.97 eV higher in the search.", "At charge −1, in r²SCAN, the highest filled level lies over the conduction edge or within 0.3 eV of it, so in a larger cell the band may take its electrons."], "note_on_the_runs": "A run of rough relaxations has up to four, with the time of all and the steps of the longest.", "run_times": ["rough r²SCAN relaxations of a search, in our DFT code, 19 runs (162 atoms): 49 to 720 s each on 8 vCPUs (AMD EPYC, Intel Xeon).", "relaxations with a learned potential, and not DFT, 2 runs (162 atoms): 6 s each on one shared H100.", "rough r²SCAN relaxations of a search, in our DFT code, 26 runs (162 atoms): 159 to 1,552 s each on 4 vCPUs (AMD EPYC, Intel Xeon).", "r²SCAN relaxation and single point, in our DFT code, 7 runs (162 atoms): 207 to 947 s each on 8 vCPUs (AMD EPYC, Intel Xeon).", "single points in HSE06, DD-PBE0, HISS, with the search for lower states, in our DFT code, 2 runs (162 atoms): 38 to 44 s each on one H200.", "HSE06 relaxation and single point, in our DFT code, 2 runs (162 atoms): 18 to 20 s each on one H200.", "r²SCAN force constants by finite differences, in our DFT code, 3 runs (162 atoms): 185 to 340 s each on 8 vCPUs (AMD EPYC, Intel Xeon).", "single points in HSE06, DD-PBE0, HISS, with the search for lower states, in our DFT code, 4 runs (162 atoms): 44 to 129 s each on one H100.", "HSE06 relaxation and single point, in our DFT code, 4 runs (162 atoms): 23 to 62 s each on one H100.", "the molecule O₂ in each method, in our DFT code (2 atoms): 44 s on one H200.", "the molecule H₂ in each method, in our DFT code (2 atoms): 56 s on one H200.", "single points in r²SCAN, HSE06, DD-PBE0, HISS, with the search for lower states, in our DFT code (162 atoms): 113 s on one H200.", "single points in HSE06, with the search for lower states, in our DFT code (162 atoms): 34 s on one H200."]}